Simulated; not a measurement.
{"property": "capture of carriers at a defect's level", "host": "wurtzite AlN", "formula": "AlN", "space_group": "P6_3mc", "defect": "Be on a site of Al next to Y on a site of Al", "symbol": "Be_Al–Y_Al", "level": "(+1/0)", "series": ["Capture at the levels of Be_Al–Y_Al in wurtzite AlN", "Capture at the (+1/0) level of Be_Al in wurtzite AlN, alone and with a neighbouring defect", "Capture at the (+1/0) level of Y_Al in wurtzite AlN, alone and with a neighbouring defect"], "method": "Every value is calculated by DFT, and not measured, in our plane-wave PAW DFT code. Each is under its method's name: the screened hybrid HSE06; DD-r²SCAN, which is r²SCAN with a share of 1/ε∞ = 0.236 of unscreened exact exchange; the middle-range hybrid HISS; or plain r²SCAN, whose gap is too narrow. The cell has 160 sites, on r²SCAN's lattice, with one mean-value k-point and smooth cutoffs centred on 480 eV (HSE06 and HISS) and 510 eV (DD-r²SCAN and r²SCAN). Each charge's start came from a search of many sites, shapes and spins in r²SCAN and HSE06, on an earlier build. HSE06 relaxed those starts. To find two states that a downhill path joins, one charge's structure is then given the other charge and relaxed. Each method relaxed both states at those spins, and followed each along the line through the minima, with closed shells kept unpolarised. Lower electronic states were searched for at both minima's structures, and not at the other points. The points take a looser SCF tolerance than the default, which moved a test's energy by under 0.2 meV. Where the carrier leaves its orbital on the defect, the difference of the two curves is extended as a straight line. Levels have Kumagai and Oba's correction (Phys. Rev. B 89, 195205), and count from that method's own band edges. The ions beyond the cell are added, as a second vibration that a point charge displaces, to the relaxation energies, Huang–Rhys factors, light, barriers and cross-sections. Cross-sections follow Alkauskas, Yan and Van de Walle (Phys. Rev. B 90, 075202), on each method's anharmonic curves. All take HSE06's electron–phonon coupling with the bands within 26 meV of the edge, uncorrected for the cell's charge, and a point charge's Sommerfeld factor at HSE06's harmonic mean mass. That analysis is by our own code. There is no spin–orbit coupling, dispersion term, vibrational entropy or narrowing of the gap by vibrations.", "lab_check": {"result": "This kind missed most of the marks that were set before it was compared with measurements. Only its levels passed. The figures are HSE06's, mostly for Si, Ge and GaN, and no gate oxide or silicon nitride was checked.", "levels": "Passed in HSE06 and DD-r²SCAN, and missed in the other two. 55 of 57 were found, and missed by 0.13 eV on average (10% of the gap), and by up to 0.67. DD-r²SCAN's missed by 0.13, HISS's by 0.18 and r²SCAN's by 0.28. Differences within a host missed by 0.14 eV, which is 90% of their mean size, though those over 0.2 eV had the right sign in 93% of pairs. The only three in oxides (Ga₂O₃ and ZnO) were all about 0.4 eV too shallow (34 to 71% of their depth). HSE06's gaps of GaN and AlN are 8% too narrow, and the other hybrids' 5 to 16% too wide. Oxides' gaps may be further off.", "relaxation_energies": "Missed. 20 were too large by 0.17 eV on average (53% of the measured mean), as an offset and not a factor, and the other hybrids' were larger still. In GaN about 0.07 eV of that comes from how the measured ones are defined. Changes within a host were good to 28%, and those over 0.1 eV had the right sign in 96% of pairs. Ten phonon energies were 37% too low, largely as they leave out the ions beyond the cell.", "light": "Missed. All 16 energies were too low, by 0.45 eV on average (17%; DD-r²SCAN's missed by 12% and HISS's by 11%) and by up to 1.3 in ZnO, though changes over 0.2 eV within a host all had the right sign. Ten widths in GaN were within 11% on average, but their order was unreliable.", "cross_sections": "Missed badly. 30 of 44 got a value. The 16 that release under three times their relaxation energy were off by a median factor of 10, and by up to 10⁵. The other 14 were off by a median factor of about 6,000, and by up to 10¹⁰ or more, nearly all too low, as were all 7 at attractive centres.", "barriers": "Missed. The cross-sections' own had a value for only 11, which missed by 0.02 eV on average, or as much as their size. Of the 16 classical barriers on the curves, 8 were under 0.1 eV, and the rest were 0.12 to 2.3 eV. So a high barrier or a small cross-section here doesn't show that the real capture is slow."}, "known_error": "A random sample, of 69 levels of 25 defects, was repeated in HSE06 in a cell about twice as large, at one k-point. In gaps over 2 eV the levels moved by 0.3% of the gap on average, the relaxation energies by 1.5% of their mean and the barriers by 5% of theirs. In narrower gaps those were 1.3%, 7% and 27%, the last mostly in a few cases. Cross-sections typically moved under twofold, but at worst by over 10⁵ (in Ge). By the later, fuller set of those repeats, about one in nine distances between the minima, and one in seven Huang–Rhys factors, moved by 10% or more. Searching 26 crossings in all coordinates changed their barriers by about 20% of their mean, and lowered 5 by over 0.1 eV. In a small cell, VASP's HSE06 repeated 172 sums of the two relaxation energies to 0.3% of their mean in the wider gaps, and to 0.5% in the narrower. In one more it ended in another electronic state, and was 55% higher. A barrier that rests on an extended curve is rough. Searching 61 defects again, with three times the random moves, found a lower state at 7 of their 183 stable charges (4%).", "definitions": "Q is the mass-weighted distance along the straight line from the higher charge's minimum (x = 0) to the lower's (x = 1). A charge's relaxation energy is its energy at the other's structure above its own minimum. Its phonon energy is from the cell's curvature along Q about that minimum, and its Huang–Rhys factor counts the phonons in its relaxation. A barrier on the curves is the least classical energy at which the two states meet, with the carrier at its band's edge. Tunnelling or a crossing off the line can make a real activation energy far lower, and a repulsive centre's field adds to it. Marcus's is (released − λ)²/4λ, for the mean relaxation energy λ, where the two are within twofold. A capture is inverted if it releases more than the final charge's relaxation energy. Light's energies are vertical ones, between the level and that band's edge. They're given where they lie in the gap and both charges keep the carrier on the defect, and don't show that it glows. A width is at half height, for a Gaussian. It takes one vibration along the line for all those in the cell, and so is narrower than they would give wherever soft and stiff ones both take part. A cross-section is for direct capture by many phonons alone, into one final structure, and is the coefficient over √(3kT/m), with the density-of-states mass. It leaves out capture through excited or hydrogen-like states, other vibrations, Auger capture and light, so a real one can be far larger. The carrier is taken to be in its band, though many oxides trap holes by themselves. A host's atom between the sites, with an empty site beside it, has sometimes just swung aside by about 1 Å, with its bonds whole. A small v is a vacancy.", "notes_with_values_in_HSE06_unless_they_name_another_method": ["Some of these results are doubtful; see the notes after them."], "band_gap_eV": {"HSE06": 5.59, "DD-r²SCAN": 6.65, "HISS": 6.62, "r²SCAN": 4.91}, "level_above_valence_band_eV": {"HSE06": 0.29, "DD-r²SCAN": 0.87, "HISS": 0.81, "r²SCAN": -0.17}, "distance_between_the_minima_u½Å": {"HSE06": 2.32, "DD-r²SCAN": 2.38, "HISS": 2.43, "r²SCAN": 2.15}, "longest_move_of_an_atom_Å": {"HSE06": 0.51, "DD-r²SCAN": 0.52, "HISS": 0.53, "r²SCAN": 0.48}, "part_of_each_relaxation_energy_from_ions_beyond_the_cell_eV": 0.2, "states": [{"charge": 1, "net_spin_μB": 2, "structure_in_HSE06": "One Y lies on a 4-fold site of Al, with 5 N at 2.13 to 2.85 Å. One Be lies 0.47 Å from a 4-fold site of Al, with 3 N at 1.66 to 1.70 Å. Those two atoms are 3.14 Å apart.", "relaxation_is_a_rough_one_from_an_extended_curve_in": "HSE06, DD-r²SCAN, HISS and r²SCAN", "relaxation_energy_eV": {"HSE06": 1.06, "DD-r²SCAN": 1.22, "HISS": 1.45, "r²SCAN": 0.57}, "phonon_energy_meV": {"HSE06": 41, "DD-r²SCAN": 44, "HISS": 45, "r²SCAN": 38}, "Huang_Rhys_factor": {"HSE06": 23.0, "DD-r²SCAN": 25.0, "HISS": 29.0, "r²SCAN": 12.0}}, {"charge": 0, "net_spin_μB": 1, "structure_in_HSE06": "One Y lies on a 4-fold site of Al, with 5 N at 2.13 to 2.87 Å. One Be lies on a 4-fold site of Al, with 4 N at 1.79 to 1.83 Å. Those two atoms are 3.05 Å apart.", "relaxation_energy_eV": {"HSE06": 0.91, "DD-r²SCAN": 0.92, "HISS": 0.92, "r²SCAN": 0.81}, "phonon_energy_meV": {"HSE06": 67, "DD-r²SCAN": 66, "HISS": 66, "r²SCAN": 66}, "Huang_Rhys_factor": {"HSE06": 12.0, "DD-r²SCAN": 13.0, "HISS": 13.0, "r²SCAN": 11.0}}], "electron_capture": {"reaction": "Be_Al–Y_Al(+1) + e⁻ → Be_Al–Y_Al(0)", "centre": "attractive", "energy_released_eV": {"HSE06": 5.3, "DD-r²SCAN": 5.77, "HISS": 5.81, "r²SCAN": 5.08}, "barrier_rests_on_an_extended_curve_in": "HSE06, DD-r²SCAN and HISS", "barrier_on_the_curves_eV": {"HSE06": "over 2.5", "DD-r²SCAN": "over 2.5", "HISS": "over 2.5", "r²SCAN": "over 2.5"}, "Marcus's_barrier_eV": {"HSE06": "over 2.5", "DD-r²SCAN": "over 2.5", "HISS": "over 2.5", "r²SCAN": "over 2.5"}, "emitted_light_eV": {"HSE06": 4.39, "DD-r²SCAN": 4.85, "HISS": 4.88, "r²SCAN": 4.27}, "its_width_at_0_K_eV": {"r²SCAN": 0.37}, "no_cross_section": "No usable electron–phonon coupling was obtained."}, "hole_capture": {"reaction": "Be_Al–Y_Al(0) + h⁺ → Be_Al–Y_Al(+1)", "centre": "neutral", "energy_released_eV": {"HSE06": 0.29, "DD-r²SCAN": 0.87, "HISS": 0.81, "r²SCAN": -0.17}, "barrier_rests_on_an_extended_curve_in": "HSE06, DD-r²SCAN and r²SCAN", "barrier_on_the_curves_eV": {"DD-r²SCAN": 0.05}, "Marcus's_barrier_eV": {"HSE06": 0.12, "DD-r²SCAN": 0.01, "HISS": 0.03, "r²SCAN": 0.27}, "absorbed_light_that_frees_the_carrier_eV": {"HSE06": 1.2, "DD-r²SCAN": 1.8, "HISS": 1.73, "r²SCAN": 0.63}, "no_cross_section": "No usable electron–phonon coupling was obtained."}, "agreement_between_methods": {"the_level_lies": {"in the gap's lower half": "HSE06, DD-r²SCAN and HISS", "outside the gap": "r²SCAN"}, "the_lower_barrier_on_the_curves_is": {"the hole's": "HSE06, DD-r²SCAN, HISS and r²SCAN"}, "the_electron's_capture_is": {"inverted": "HSE06, DD-r²SCAN, HISS and r²SCAN"}, "the_hole's_capture_is": {"not inverted": "HSE06, DD-r²SCAN, HISS and r²SCAN"}, "range_of_λ_among_the_hybrids_as_percent_of_its_mean": 18}, "atoms_in_HSE06": {"orbital_that_takes_the_carrier": "By Löwdin's projections at x = 0.4 and one k-point, which can make like atoms differ, it has 54% on N7 (mostly p), 9% on N3 (mostly p) and 5% on N2 (mostly p), and 4% on the half of the atoms that is furthest from the defect.", "bonds_and_near_distances_that_change_most_Å_from_+1_to_0": ["N7–Be1 2.603 → 1.787", "N1–Be1 1.659 → 1.791", "N2–Be1 1.680 → 1.806", "N3–Be1 1.702 → 1.826", "Al2–N3 1.979 → 1.945", "Al1–N2 1.926 → 1.896"], "columns": "atom | place at x = 0, in Å from the defect's middle | move to x = 1, in Å | moments at x = 0 and 1, in μB | Bader charges likewise", "nearest_atoms": ["Y1 | 0.82 -1.33 0.16 | -0.04 0.02 0.02 | 0.09 0.09 | 2.01 2.01", "Be1 | -0.82 1.33 -0.16 | 0.02 -0.04 0.51 | 0.03 0.01 | 1.71 1.71", "N1 | -0.72 2.98 -0.33 | 0.03 -0.02 0.04 | 0.10 0.14 | -2.42 -2.35", "N2 | -2.17 0.34 -0.30 | -0.02 -0.02 0.03 | 0.03 0.00 | -2.47 -2.47", "N3 | 0.77 0.80 -0.44 | 0.00 0.00 0.01 | 0.62 0.59 | -1.80 -1.80", "N4 | -0.88 -2.50 -0.38 | -0.02 -0.01 0.00 | 0.01 0.01 | -2.33 -2.33", "N5 | 2.56 -2.48 -0.37 | -0.02 0.02 0.01 | 0.01 0.00 | -2.34 -2.35", "N6 | 0.86 -1.48 2.35 | -0.01 0.00 0.01 | 0.00 0.00 | -2.36 -2.36", "N7 | -0.69 1.20 2.44 | 0.00 0.00 -0.31 | 0.66 0.00 | -1.81 -2.48", "Al1 | -2.26 0.31 -2.23 | 0.02 0.01 0.06 | 0.00 0.00 | 2.48 2.48", "Al2 | 0.84 0.42 -2.38 | -0.01 0.01 0.05 | 0.02 0.02 | 2.48 2.48", "Al3 | 0.91 0.30 2.88 | -0.08 0.05 -0.06 | 0.03 0.00 | 2.48 2.48", "N8 | -0.70 3.01 4.69 | 0.00 -0.01 -0.02 | 0.04 0.00 | -2.45 -2.48", "N9 | -2.25 0.31 4.68 | 0.01 0.00 -0.02 | 0.04 0.00 | -2.45 -2.48"]}, "curves_in_HSE06": {"columns": "x | Q in u½Å | the cell's energy in eV above its own minimum, of Be_Al–Y_Al(+1) | of Be_Al–Y_Al(0). Brackets mark a point that the curve leaves out, as one charge's electrons are changing their state there or before it, and a dash one that wasn't obtained.", "points": ["-1.46 | -3.39 | 2.617 | (3.948)", "-1.08 | -2.51 | 1.405 | (2.529)", "-0.72 | -1.66 | 0.607 | (1.557)", "-0.37 | -0.86 | 0.157 | (0.974)", "0.00 | 0.00 | 0.000 | (0.710)", "0.20 | 0.46 | 0.042 | (0.684)", "0.40 | 0.93 | 0.160 | 0.540", "0.60 | 1.39 | 0.327 | 0.288", "0.80 | 1.86 | (0.483) | 0.087", "1.00 | 2.32 | (0.549) | 0.000", "1.27 | 2.95 | (0.840) | 0.275", "1.38 | 3.20 | – | 0.645", "1.51 | 3.52 | – | 1.472", "1.63 | 3.79 | – | 2.689"]}, "host_crystal": {"primitive_cell_Å": ["3.1071 0.0000 0.0000", "-1.5536 2.6908 0.0000", "0.0000 0.0000 4.9789"], "supercell_matrix": [[-4, 0, 0], [1, -2, 2], [2, 5, 0]], "nearest_image_Å": 12.4, "means_over_directions_in_r²SCAN": {"optical_permittivity": 4.24, "static_permittivity": 8.23, "mean_longitudinal_optical_phonon_meV": 113}, "masses_of_one_band_and_valley_in_HSE06": {"electron": {"density_of_states": 0.3, "harmonic_mean": 0.3}, "hole": {"density_of_states": 1.6, "harmonic_mean": 0.64}}}, "notes_on_the_results": {"notes_with_values_in_HSE06_unless_they_name_another_method": ["This Be_Al–Y_Al(+1) lies 0.03 eV above the lowest that was found at that charge. The level between the two charges' lowest states is at 0.32 eV from the valence band's edge.", "The search for starts, in HSE06 or r²SCAN, met a state well under its own lowest Be_Al–Y_Al(+1), at this charge or another, in which the host had rearranged further or another defect had formed. That state wasn't taken as a start.", "When the lowest Be_Al–Y_Al(+1) was given an electron, it relaxed to a state 0.12 eV above the lowest Be_Al–Y_Al(0).", "In HSE06, DD-r²SCAN and HISS the carrier changes its orbital on the defect between the minima. The curves keep to one orbital, so barriers beyond that change are less sure.", "In r²SCAN the level lies outside the gap, so one of the two charges would give up its carrier to a band.", "In r²SCAN the carrier moves to other atoms on the way to the conduction band, and the curves follow it. Its first orbital might give a lower barrier."]}, "run_times": ["HSE06 relaxation and search for lower electronic states in our DFT code, 4 runs (160 atoms): 22 to 30 s each on one H100.", "HSE06 in our DFT code: both charges' relaxations, the points of both curves, and the searches for lower electronic states (160 atoms): 238 s on one H100.", "HSE06 relaxation of the perfect supercell, and band edges in the primitive cell, in our DFT code (160 atoms): 16 s on one H200.", "HSE06 electron–phonon couplings with the band edges in our DFT code (160 atoms): 58 s on one H100.", "DD-r²SCAN in our DFT code: both charges' relaxations, the points of both curves, and the searches for lower electronic states (160 atoms): 204 s on one H100.", "DD-r²SCAN relaxation of the perfect supercell, and band edges in the primitive cell, in our DFT code (160 atoms): 17 s on one H200.", "HISS in our DFT code: both charges' relaxations, the points of both curves, and the searches for lower electronic states (160 atoms): 262 s on one H100.", "HISS relaxation of the perfect supercell, and band edges in the primitive cell, in our DFT code (160 atoms): 34 s on one H200.", "r²SCAN in our DFT code: both charges' relaxations, the points of both curves, and the searches for lower electronic states (160 atoms): 880 s on 32 vCPUs (AMD EPYC 9755).", "r²SCAN relaxation of the perfect supercell, and band edges in the primitive cell, in our DFT code (160 atoms): 12 s on one H200."]}